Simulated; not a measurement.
{"formula": "Sr3PtAu", "space_group": "P2_1/c", "property": "orbital make-up of the electronic states", "method": {"name": "r²SCAN, with Löwdin's projections of the states", "program": "our DFT code", "known_error": "In our tests on 61 crystals, our DFT code and VASP agreed within 0.05 eV on a centre and 1 point on a share nine times in ten, but another choice of orbitals often changes a share by 10 to 60% of itself, and typically moves a centre by 0.1 eV, or by 0.3 for an early metal's d and 0.7 for a metal's p."}, "notes": ["Our DFT code projects the states on free atoms' orbitals, made orthogonal by Löwdin's method, and our own script averages over energy, so counts and shares are approximate.", "A shell's centre is the mean energy of the middle 80% of its filled states, over all its element's atoms, and its marks are the means around their 10% and 90% points. Its count includes its share of the bonds, so a formally empty shell has one too.", "Energies are from the Fermi level, and states are counted down to −12 eV. A shell may have gaps between its marks, so its centre is a mean and needn't be a level. Weight in a distant band can pull a mark far out, and the centre too.", "Densities of states are of both spins, and are converged to about 5%, except beside narrow peaks and in dips. Those at the Fermi level are averaged over about 0.1 eV, so beside a steep edge they take in its tail.", "The rest of the states lies in shells that aren't named, such as most elements' outer s, or in no orbital, as between the atoms. Most metals' empty p shells aren't projected on, so their neighbours' counts and shares take in part of that weight.", "The empty d shell of Sr is projected on for the shares, and not for the counts.", "The d shell of Sr is wide enough to take in part of the neighbours' states, so its weight at the Fermi level can be too high.", "These states are calculated without spin–orbit coupling, which would split Au 5d and Pt 5d."], "values": {"filled_shells": {"Pt 5d": {"electrons_per_atom": 9.5, "centre_eV": -2.78, "lower_mark_eV": -3.5, "upper_mark_eV": -2.0}, "Au 5d": {"electrons_per_atom": 9.9, "centre_eV": -4.74, "lower_mark_eV": -5.2, "upper_mark_eV": -4.4}}, "states_at_the_fermi_level_per_eV_per_atom": 0.51, "mean_states_per_eV_per_atom_in_ranges_from_the_fermi_level": {"−1.5 to 0 eV": 0.4, "−0.3 to 0 eV": 0.46, "0 to 0.3 eV": 0.58, "0 to 1.5 eV": 0.79}, "shares_at_the_fermi_level_percent": {"Sr 4d": 60, "Pt 5d": 4, "Au 5d": 1, "the rest": 35}, "states_at_the_fermi_level_per_eV_per_atom_of_its_element": {"Sr 4d": 0.51, "Pt 5d": 0.1, "Au 5d": 0.03}}, "structure": {"cell": {"a": 9.625, "b": 7.818, "c": 9.155, "beta": 107.42}, "sites": [["Sr", "4e", 0.0444, 0.007, 0.2143], ["Sr", "4e", 0.2822, 0.655, 0.1104], ["Sr", "4e", 0.3479, 0.1891, 0.0208], ["Pt", "4e", 0.0506, 0.1704, 0.5174], ["Au", "4e", 0.4056, 0.5297, 0.8362]], "relaxed_in": "r²SCAN", "starting_structure": "a calculated one from the Alexandria database"}, "ground_state": {"method": "r²SCAN", "program": "our DFT code", "energy_above_hull_meV_per_atom": 16, "magnetic_order": "none"}, "notes_on_the_results": {"notes": ["Within 1.5 eV of the Fermi level the density of states, per eV and atom and averaged over about 0.1 eV, is highest (1.16) at the upper end of that range. Within 1.5 eV of the Fermi level it is lowest (0.16) at the lower end of that range."]}, "run_times": {"this_property": ["Our DFT code, r²SCAN single point with density of states, 2 runs (20 atoms, 80 k-points, 504-point k-mesh for the density of states): 1.9 to 2.3 min each on 16 vCPUs (Intel Xeon).", "Of these, the runs added for the analysis of the shells (methods run: r²SCAN) used 37 vCPU-minutes.", "Of these, the runs added for the analysis of the Fermi level (methods run: r²SCAN) used 31 vCPU-minutes.", "A calculation may also rest on runs that weren't added for it."]}}